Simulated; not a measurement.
{"formula": "SrAg2PdF6", "space_group": "P2_1/c", "property": "band gap under pressure", "method": {"name": "r²SCAN, from cells of slightly less and more volume with the shape and atoms relaxed, at 0 K", "program": "dft", "known_error": "In our tests of r²SCAN on nine mostly stiff crystals without moments, the gap's dE/d ln V was on average 1.0 eV from the measured one and its dE/dP 7 meV per GPa, though a soft crystal's error per GPa can be many times that."}, "notes": ["The remaining notes are on the crystal's structure and ground state.", "r²SCAN puts Cu's and Ag's filled d levels too high, so such a compound's gap is typically 1 to 2 eV too narrow, and can close."], "values": {"gap_slope_with_pressure_meV_per_GPa": -37.9, "gap_slope_with_log_volume_eV": 1.71, "least_direct_gap_slope_with_log_volume_eV": 1.62, "hydrostatic_bulk_modulus_GPa": 45.2}, "structure": {"cell": {"a": 4.201, "b": 6.037, "c": 12.336, "beta": 99.37}, "sites": [["Ag", "4e", 0.3183, 0.0796, 0.7289], ["Sr", "2a", 0, 0, 0], ["Pd", "2d", 0.5, 0, 0.5], ["F", "4e", 0.1013, 0.6283, 0.9193], ["F", "4e", 0.172, 0.0166, 0.1989], ["F", "4e", 0.4376, 0.1993, 0.9347]], "relaxed_in": "r²SCAN", "starting_structure": "a calculated one from the Alexandria database"}, "ground_state": {"method": "r²SCAN", "program": "dft", "energy_above_hull_meV_per_atom": 58, "band_gap_eV": 1.51, "magnetic_order": "none"}, "notes_on_the_results": {"notes": ["With 2% less and more volume (steps of 0.02 in ln V), and the shape and atoms relaxed, the pressure changes by +0.96 and −0.85 GPa, which is a bulk modulus of 45.2 GPa. Each 1% of volume changes a by 0.14%, b by 0.51% and c by 0.41%, and the angles too.", "The r²SCAN gap changes by −33 meV when squeezed and by +36 meV when stretched, so dE/d ln V is 1.71 eV and dE/dP is −37.9 meV per GPa.", "The least direct gap changes by −31 meV when squeezed and by +34 meV when stretched, so its dE/d ln V is 1.62 eV and its dE/dP is −35.8 meV per GPa."]}, "run_times": {"this_property": ["r²SCAN relaxation in a fixed cell, 9 runs (20 atoms, 126 k-points): from 14 s (4 steps) to 69 s (3 steps) on 16 vCPUs, summing to 4.0 min.", "r²SCAN single point with band energies, 3 runs (20 atoms): from 16 s (36 k-points, bands at 59 k-points) to 19 s (30 k-points, bands at 65 k-points) on 16 vCPUs (Intel Xeon), summing to 53 s.", "Together these used 78 vCPU-minutes."]}}